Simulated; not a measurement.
{"formula": "GaAl3N4", "space_group": "Pmn2_1", "property": "point defect", "of": {"defect": "Ga on Al's site", "site": ["Al", "4b", 0.2499, 0.3339, 0.4995]}, "method": {"name": "DD-RSH-CAM supercell at one k-point, with the atoms held where r²SCAN left them after a search in PBEsol, and corrected for its size", "program": "VASP 6.6.1, with our DFT code for the band gap and the permittivities, and pydefect 0.10.1 for the correction", "known_error": "This sort of defect wasn't checked systematically, but donors' levels deeper than 0.1 eV were 0.4 eV from measured ones on average, and anion vacancies' 0.2 eV."}, "notes": ["An electron that might trap itself beside it wasn't sought. Only the nearest neighbours are listed, so longer bonds may be left out.", "The remaining notes are on the crystal's structure and ground state.", "The gap in r²SCAN is typically 20 to 30% too narrow, by our tests."], "structure": {"cell": {"a": 6.248, "b": 5.41, "c": 5.039}, "sites": [["Ga", "2a", 0, 0.1661, 0], ["Al", "2a", 0, 0.8314, 0.4996], ["Al", "4b", 0.2499, 0.3339, 0.4995], ["N", "2a", 0, 0.1651, 0.3899], ["N", "2a", 0, 0.8248, 0.876], ["N", "4b", 0.2444, 0.6631, 0.3758]], "relaxed_in": "r²SCAN", "starting_structure": "a calculated one from the Alexandria database"}, "values": {"host_band_gap_eV": 5.74, "stable_charges": [0], "transition_levels": []}, "ground_state": {"method": "r²SCAN", "program": "our DFT code", "energy_above_hull_meV_per_atom": 2, "magnetic_order": "none"}, "notes_on_the_results": {"notes": ["Charges from +2 to −2 were calculated, in a supercell of 64 atoms whose images lie 9.7 Å apart. There, at one mean-value k-point, away from Γ, VASP relaxed 15 defect structures with PBEsol, and then, with r²SCAN, the best at each charge that the defect held. A relaxation stops, often at its first step in the second functional, once it is predicted to gain under 4 meV more in the first or 8 meV in the second, and that gain is counted. One that runs out of steps may have up to 50 meV left. The size correction (after Kumagai and Oba) uses a static permittivity of 8.1 to 9.4 by axis. Of two sites it is on the one that is lowest at a charge of 0, by 0.02 eV in PBEsol. Its other charges were started only there, and on another site its levels may differ.", "VASP then ran DD-RSH-CAM on one of the defect's structures and on the perfect cell, with the atoms held. Those are the states that were stable in r²SCAN or might become so, and the hybrid hasn't tested any other charge. The valence-band top is the perfect cell's highest level, moved by r²SCAN's step from its k-point to the true top, and the gap of 5.7 eV is DD-RSH-CAM's by our DFT code. DD-RSH-CAM's share of exact exchange falls from 100% at short range to 22% at long range, which is the inverse of the crystal's electronic permittivity, and is half way between at 0.3 Å.", "The defect is neutral at every Fermi level, with no level found in the gap. No positive state was found to be stable in the gap. No negative state was found to be stable in the gap.", "Counting from the valence-band top, the study from r²SCAN's energies, in HSE06's gap of 5.0 eV, has no level in the gap.", "At a charge of 0, it has 4 N at 1.96 Å, where Al had 4 N at 1.89 Å."]}, "run_times": {"this_property": ["Our DFT code, r²SCAN DFPT permittivity and Born charges with their ground state (16 atoms, 54 k-points, further k-points of its own for the field's response): 11 s on 16 vCPUs (AMD EPYC).", "Our DFT code, RPA@r²SCAN dielectric matrix at one q-point with its ground state (16 atoms, 4 k-points, 711 empty bands, 150 eV screening cutoff): 18 s on 16 vCPUs (AMD EPYC).", "Our DFT code, DD-RSH-CAM single point (16 atoms, 36 k-points): 33 s on 16 vCPUs (AMD EPYC).", "Our DFT code, r²SCAN single point (16 atoms, 54 k-points): 5 s on 4 vCPUs (AMD EPYC).", "Our DFT code, HSE06 single point (16 atoms, 36 k-points): 19 s on 16 vCPUs (AMD EPYC).", "Our DFT code, r²SCAN single point with band energies (16 atoms, 108 k-points, bands at 4 k-points): 7 s on 4 vCPUs (AMD EPYC).", "Our DFT code, r²SCAN DFPT Γ-point phonons, permittivity and Born charges with their ground state (16 atoms, 54 k-points, further k-points of its own for the field's response): 25 s on 16 vCPUs (AMD EPYC).", "pydefect, finite-size charge corrections, 16 runs: 2 to 3 s each on 4 vCPUs (AMD EPYC), summing to 36 s.", "Its runs, timed or not, include those on the perfect crystal, and the semilocal search for the defect's structures."]}}